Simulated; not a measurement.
{"formula": "Ba4B11O20F", "space_group": "Cmc2_1", "property": "relaxed structure and ground state", "method": {"name": "PBEsol", "program": "VASP 6.6.1", "in_general": "The crystal is relaxed with density functional theory in VASP, a plane-wave PAW code, using PBEsol, a GGA functional, with spin. DFT starts from a learned potential's guess (PET-MAD or PET-OMat) where that lies near the starting structure, and from the starting structure too where the guess goes far. A few collinear magnetic orders are tried wherever a moment survives, and the relaxation keeps the starting symmetry unless such an order lowers it. All this is at 0 K, for perfectly ordered crystals, without zero-point energy, spin–orbit coupling, a Hubbard U or long-range dispersion forces. VASP gives the energies, forces and stresses, and our own optimiser moves the atoms and the cell, with the stress corrected for the finite cutoff."}, "structure": {"cell": {"a": 18.862, "b": 10.68, "c": 8.622}, "sites": [["Ba", "4a", 0, 0.0882, 0], ["Ba", "4a", 0, 0.3255, 0.3681], ["Ba", "8b", 0.174, 0.2504, 0.7052], ["B", "4a", 0, 0.3248, 0.7744], ["B", "8b", 0.0651, 0.416, 0.0069], ["B", "8b", 0.1481, 0.2538, 0.1019], ["B", "8b", 0.164, 0.1004, 0.3148], ["B", "8b", 0.1807, 0.0316, 0.0498], ["B", "8b", 0.1895, 0.468, 0.0263], ["O", "4a", 0, 0.2408, 0.658], ["O", "4a", 0, 0.4769, 0.0482], ["O", "8b", 0.0632, 0.3643, 0.8447], ["O", "8b", 0.0797, 0.3131, 0.114], ["O", "8b", 0.1218, 0.4873, 0.5127], ["O", "8b", 0.1421, 0.1423, 0.002], ["O", "8b", 0.1552, 0.0817, 0.4705], ["O", "8b", 0.1667, 0.0008, 0.2153], ["O", "8b", 0.1721, 0.2202, 0.2611], ["O", "8b", 0.2029, 0.3408, 0.0363], ["O", "8b", 0.2428, 0.445, 0.5289], ["F", "4a", 0, 0.0854, 0.2949]], "relaxed_in": "PBEsol", "starting_structure": "a measured one from the Crystallography Open Database", "before_relaxation": {"space_group": "Cmc2_1", "cell": {"a": 18.811, "b": 10.715, "c": 8.603}, "sites": [["Ba", "4a", 0, 0.0865, 0], ["Ba", "4a", 0, 0.3266, 0.3717], ["Ba", "8b", 0.1743, 0.2508, 0.7132], ["B", "4a", 0, 0.3301, 0.7835], ["B", "8b", 0.0645, 0.4166, 0.0134], ["B", "8b", 0.1469, 0.2542, 0.1118], ["B", "8b", 0.1617, 0.0993, 0.3238], ["B", "8b", 0.1805, 0.0322, 0.059], ["B", "8b", 0.1903, 0.4664, 0.0361], ["O", "4a", 0, 0.2413, 0.6697], ["O", "4a", 0, 0.4785, 0.0554], ["O", "8b", 0.0621, 0.3686, 0.8509], ["O", "8b", 0.079, 0.3133, 0.1162], ["O", "8b", 0.1223, 0.4896, 0.5211], ["O", "8b", 0.143, 0.1431, 0.0106], ["O", "8b", 0.1534, 0.0794, 0.4788], ["O", "8b", 0.1665, 0.0025, 0.2238], ["O", "8b", 0.168, 0.2201, 0.2725], ["O", "8b", 0.2033, 0.3413, 0.0495], ["O", "8b", 0.2431, 0.4474, 0.5357], ["F", "4a", 0, 0.0881, 0.2976]]}}, "values": {"volume_Å3_per_atom": 12.06, "density_g_per_cm3": 3.85, "formation_energy_eV_per_atom": -2.77, "band_gap_eV": 5.04, "least_direct_gap_eV": 5.04, "magnetic_order": "none"}, "measured": ["Measured at an unlisted temperature: a = 18.811 Å, b = 10.715 Å and c = 8.603 Å (Wu et al., Journal of the American Chemical Society, 2013; COD 4119492). The relaxed volume is 0.2% larger. In the measured cell, the relaxed fractional coordinates put every atom within 0.09 Å of its measured place."], "notes_on_the_results": {"notes": ["Relaxed Ba₄B₁₁O₂₀F: space group Cmc2_1, 72 atoms in the primitive cell, 12.06 Å³ per atom, 3.85 g/cm³", "Neighbours: Ba1 has 2 F at 2.54 and 2.56 Å and 9 O (4 at 2.74 to 3.00 and 5 at 3.37 to 3.45 Å) [3 more O at 3.77 Å]. Ba2 has 7 O (4 at 2.62 to 2.66 and 3 at 3.13 to 3.20 Å) and 1 F at 2.64 Å [4 more O at 3.53 to 3.56 Å]. Ba3 has 10 O at 2.69 to 3.31 Å [3 more O at 3.82 to 3.93 Å]. B1, B4 and B6 have 3 O at 1.35 to 1.40 Å. B2, B3 and B5 have 4 O at 1.44 to 1.50 Å. O1 has 1 B at 1.35 Å and 4 Ba (1 at 2.66, 2 at 3.31 and 1 at 3.37 Å). O2, O3, O7, O8 and O11 have 2 B at 1.37 to 1.50 Å (116 to 127° apart) and 1 Ba at 2.62 to 2.88 Å. O4 has 2 B at 1.44 and 1.46 Å (117° apart) and 2 Ba at 2.66 and 3.00 Å. O5 and O10 have 2 B at 1.37 to 1.50 Å (116 to 120° apart) and 2 Ba at 2.91 to 3.18 Å. O6 has 2 B at 1.45 and 1.47 Å (117° apart) and 2 Ba at 2.74 and 2.87 Å. O9 has 2 B at 1.37 and 1.49 Å (120° apart) and 1 Ba at 2.96 Å. F has 3 Ba (1 at 2.54, 1 at 2.56 and 1 at 2.64 Å). The shortest Ba–B distance is 3.19 Å.", "DFT ends in this structure both from the starting structure and from a learned potential's guess.", "Formation energy: −2.770 eV per atom, from bcc Ba (space group Im-3m), α-rhombohedral B (space group R-3m), O₂ molecules and F₂ molecules.", "Magnetism: no moments survive from a start with parallel spins.", "Band gap (PBEsol): 5.04 eV, direct, at Γ. The valence bands are as high at a point near k = (0.58, 0.06, 0.28), to within 0.01 eV. Here k is in the reciprocal axes of the conventional cell."]}, "run_times": {"this_calculation": ["The learned potential PET-MAD, first guess at the structure, which DFT may not use (72 atoms): 32 s on 4 vCPUs (AMD EPYC).", "VASP, PBEsol single point, 3 runs (72 atoms): from 5.6 min (9 k-points, spin-polarised, light settings) to 14 min (36 k-points) on 32 vCPUs (AMD EPYC), summing to 28 min.", "The learned potential PET-OMat, finite-difference Hessian to precondition DFT's relaxation, 2 runs (72 atoms): 31 to 34 s each on 4 vCPUs (Intel Xeon).", "VASP, PBEsol relaxation, 2 runs (72 atoms): 18 min (6 k-points, 5 steps) and 26 min (9 k-points, 7 steps) on 32 vCPUs (AMD EPYC).", "VASP, PBEsol single point with band energies (72 atoms, 16 k-points, bands at 54 k-points): 31 min on 32 vCPUs (AMD EPYC).", "Together these used 56 vCPU-hours."]}}